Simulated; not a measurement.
{"formula": "BaFeF6", "space_group": "I4/mmm", "property": "band gap", "method": {"name": "HSE06, without phonons or spin–orbit coupling", "program": "dft", "known_error": "In our tests on 44 magnetic insulators of 3d metals, HSE06 missed the measured gap, mostly an edge of absorption, by 0.7 eV on average, and was usually too wide."}, "notes": ["The least direct gap is taken within one spin.", "HSE06's band edges were sought on its k-mesh, at points where the ground state's bands lie at or near their edges, and where its own levels pointed to a narrower gap. So a place that symmetry doesn't fix is usually taken from those bands, and is only rough.", "HSE06 can hold up moments and open a false gap in a compound that is really a metal, as many with one d electron or a mixed valence are.", "Coordinates of k are in the reciprocal axes of the conventional cell.", "The remaining notes are on the crystal's structure and ground state.", "r²SCAN+U can choose the wrong magnetic order, or give one to a crystal that really has none.", "With a U, an order of the d orbitals can distort a crystal far more than it really does."], "caution": "The crystal's structure or ground state is in some doubt; see the notes after the results.", "values": {"band_gap_eV": 1.79, "gap_type": "indirect", "valence_top_at": "zone-boundary point k = (0.5, 0, 0.5)", "conduction_bottom_at": "Γ", "least_direct_gap_eV": 1.99, "least_direct_gap_at": "near k = (0.48, 0, 0)", "sizes_of_the_largest_moments_within_atomic_spheres_μB": {"Fe": 3.27}}, "structure": {"cell": {"a": 6.256, "c": 8.836}, "sites": [["Ba", "2a", 0, 0, 0], ["Fe", "2b", 0, 0, 0.5], ["F", "4e", 0, 0, 0.3002], ["F", "8h", 0.288, 0.288, 0]], "relaxed_in": "r²SCAN+U (U = 2.5 eV on Fe)", "starting_structure": "a calculated one from the Alexandria database"}, "ground_state": {"method": "r²SCAN+U", "program": "dft", "energy_above_hull_meV_per_atom": 95, "band_gap_eV": 0.34, "magnetic_order": "ferromagnetic", "kind_of_order_is_decided_in_this_method": false}, "notes_on_the_results": {"notes": ["Both edges belong to the majority spin.", "The remaining notes are on the crystal's structure and ground state.", "The crystal's relaxation began in space group Fm-3m with 8 atoms in the primitive cell, and didn't keep that symmetry.", "The crystal lies 95 meV per atom above another structure of this formula, one built by analogy with a form of BaNiF₆, in space group C2/m.", "The magnetic order is undecided, since the lowest states are too close to rank with confidence."]}, "run_times": {"this_property": ["HSE06 single point with band energies (8 atoms, 75 k-points, bands at 6 k-points, spin-polarised): 22 s on 16 vCPUs (AMD EPYC)."]}}